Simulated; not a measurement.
{"formula": "RbGaCr2O8", "space_group": "C2/m", "property": "point defect", "of": {"defect": "interstitial Ga"}, "method": {"name": "HSE06 supercell at one k-point, with the atoms held where r²SCAN left them after a search in PBEsol, and corrected for its size", "program": "VASP 6.6.1, with our DFT code for the band gap and the permittivities, and pydefect 0.10.1 for the correction"}, "notes": ["Charges from +3 to −1 were calculated, in a supercell of 48 atoms whose images lie 9.7 Å apart. There, at one mean-value k-point, away from Γ, VASP relaxed eleven defect structures with PBEsol, and then, with r²SCAN, the best at each charge that the defect held. A relaxation stops, often at its first step in the second functional, once it is predicted to gain under 4 meV more in the first or 8 meV in the second, and that gain is counted. One that runs out of steps may have up to 50 meV left. The size correction (after Kumagai and Oba) uses a static permittivity of 5.4 to 9.1 by axis.", "Each charge's spin was chosen at a k-point that splits degenerate levels, and in PBEsol unless another came close there, so a higher one may be the true one. Only its likeliest places were calculated, so a lower one may have been missed. Only the nearest neighbours are listed, so longer bonds may be left out.", "In such a compound of Cr, HSE06's gap may be too wide as well as too narrow, and the levels' depths err with it.", "The remaining notes are on the crystal's structure and ground state.", "In a chromate or an alkali metal's vanadate, the gap in r²SCAN can be too wide, as four were by 15 to 23% in our tests."], "caution": "Some of these results are doubtful; see the notes after them.", "values": {"host_band_gap_eV": 3.76, "stable_charges": null, "transition_levels": [{"charges": "+3/+2", "above_valence_band_eV": 0.53, "below_conduction_band_eV": 3.23}, {"charges": "+2/0", "above_valence_band_eV": null, "below_conduction_band_eV": null}]}, "structure": {"cell": {"a": 8.59, "b": 5.442, "c": 8.035, "beta": 95.94}, "sites": [["Rb", "2a", 0, 0, 0], ["Ga", "2c", 0, 0, 0.5], ["Cr", "4i", 0.3771, 0, 0.695], ["O", "4i", 0.2278, 0, 0.5518], ["O", "4i", 0.3231, 0, 0.8794], ["O", "8j", 0.0159, 0.2491, 0.327]], "relaxed_in": "r²SCAN", "starting_structure": "a calculated one from the Materials Cloud three-dimensional crystals database, as copied in the data set Massive Atomic Diversity"}, "ground_state": {"method": "r²SCAN", "program": "our DFT code", "energy_above_hull_meV_per_atom": 0, "magnetic_order": "none"}, "notes_on_the_results": {"notes": ["VASP then ran HSE06 on four of the defect's structures and on the perfect cell, with the atoms held. Those are the states that were stable in r²SCAN or might become so, and the hybrid hasn't tested any other charge. The valence-band top is the perfect cell's highest level, moved by r²SCAN's step from its k-point to the true top, and the gap of 3.8 eV is HSE06's by our DFT code.", "At a charge of +1 it was run only without spin, between two states that have spin. So a lower state there may have been missed, and the level that skips it isn't settled.", "As the Fermi level rises through the gap, the defect's charge seems to go from +3 to +2, then 0. (+3/+2) lies 0.53 eV above the valence-band top and 3.23 eV below the conduction-band bottom. (+2/0) isn't settled, and came out 2.56 eV above the valence-band top and 1.20 eV below the conduction-band bottom. It takes more than one electron at once (negative U), and there the charge +1 lies 0.70 eV higher. No negative state was found to be stable in the gap.", "Counting from the valence-band top, the study from r²SCAN's energies, in the same gap, has (+3/+2) at 0.87 eV; (+2/+1) at 2.56 eV; (+1/0) at 2.64 eV.", "At a charge of +3, it has 5 O at 1.89 to 2.04 Å, and 5 O atoms have moved 0.7 to 0.9 Å off their sites. At a charge of +2, with one unpaired electron and 82% of the atoms' spin on one Cr, it has 5 O at 1.90 to 2.05 Å, and 5 O atoms have moved 0.7 to 0.8 Å off their sites. At a charge of 0, with one unpaired electron and 69% of the atoms' spin on two Cr, it has 3 O at 1.92 to 1.98 Å.", "At a charge of 0, HSE06 leaves a force of 0.8 eV/Å, net of any in the perfect cell, on an atom, so that state might gain up to some tenths of an eV by relaxing."], "on_the_method": {"known_error": "This sort of defect wasn't checked systematically, but donors' levels deeper than 0.1 eV were 0.3 eV from measured ones on average, and anion vacancies' 0.5 eV."}}, "run_times": {"this_property": ["Our DFT code, r²SCAN single point (12 atoms, 48 k-points): 9 s on 4 vCPUs (Intel Xeon).", "Our DFT code, HSE06 single point with band energies (12 atoms, 63 k-points, bands at 5 k-points): 86 s on 16 vCPUs (AMD EPYC).", "Our DFT code, r²SCAN single point with band energies (12 atoms, 108 k-points, bands at 4 k-points): 12 s on 4 vCPUs (Intel Xeon).", "Our DFT code, r²SCAN DFPT Γ-point phonons, permittivity and Born charges with their ground state (12 atoms, 96 k-points, further k-points of its own for the field's response): 29 s on 16 vCPUs (AMD EPYC).", "pydefect, finite-size charge corrections, 16 runs: 2 s each on 4 vCPUs, summing to 32 s.", "Its runs, timed or not, include those on the perfect crystal, and the semilocal search for the defect's structures."]}}